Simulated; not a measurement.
{"formula": "Ca3Co2O7", "space_group": "Cc", "property": "altermagnetism and spin splitting", "method": {"name": "r²SCAN+U (U = 2.3 eV on Co)", "program": "dft", "known_error": "Its classing of a given order agreed with a second analysis for all 137 antiferromagnets in our tests, so it is as sure as the calculated order and structure."}, "notes": ["The remaining notes are on the crystal's structure and ground state.", "In our tests on oxides, the gap in r²SCAN with a U missed measured ones by 0.5 eV on average, and was about as often too wide as too narrow.", "r²SCAN+U can choose the wrong magnetic order, or give one to a crystal that really has none."], "values": {"is_altermagnet": false, "largest_spin_moment_within_a_sphere_μB": 2.25, "best_other_order_less_best_altermagnet_meV_per_magnetic_atom": -47}, "structure": {"cell": {"a": 19.335, "b": 5.202, "c": 5.311, "beta": 89.87}, "sites": [["Ca", "4a", 0, 0.2483, 0], ["Ca", "4a", 0.127, 0.2534, 0.4961], ["Ca", "4a", 0.309, 0.2537, 0.5809], ["Co", "4a", 0.2142, 0.2494, 0.0355], ["Co", "4a", 0.4098, 0.2504, 0.034], ["O", "4a", 0.0092, 0.2093, 0.5355], ["O", "4a", 0.1175, 0.2941, 0.0374], ["O", "4a", 0.2012, 0.0376, 0.7432], ["O", "4a", 0.2278, 0.4597, 0.3319], ["O", "4a", 0.3094, 0.1836, 0.022], ["O", "4a", 0.3976, 0.4699, 0.3555], ["O", "4a", 0.4196, 0.0201, 0.7363]], "relaxed_in": "r²SCAN+U (U = 2.3 eV on Co)", "starting_structure": "a calculated one from the Materials Project"}, "ground_state": {"method": "r²SCAN+U", "program": "dft", "energy_above_hull_meV_per_atom": 83, "magnetic_order": "antiferromagnetic"}, "notes_on_the_results": {"notes": ["In the calculated order, spins are opposed in half of the Co1–Co1 pairs at 3.72 Å and in half of the Co2–Co2 pairs at 3.72 Å. An element's sites are numbered as they come in the structure. The real crystal's pattern can be another.", "It isn't an altermagnet, since a translation takes one spin's atoms to the other's, which makes the two spins' bands the same at every k-point. Of the orders that were searched, the best altermagnet lies 47 meV per Co higher. That compares the best order of each sort on the structure and k-points of the search's rougher runs, and so leaves out what each gains by relaxing."]}}